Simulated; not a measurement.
{"step": "AlH3Cl* + IrCl2* → AlH2Cl* + IrHCl2*", "face": "Ir(111)", "about": "Part of a network of reactions for the thermal atomic layer deposition of Ir on itself. The slab was cut from the crystal at rev-vdW-DF2's lattice (a = 3.859 Å), and is 11.1 Å thick, with its lowest 67% of atoms held. In rev-vdW-DF2's tests of this slab with Cl, CO and an adatom, a finer k-mesh than the energies' moved an energy of adsorption by up to 0.02 eV (1.0%), a wider cell (where the site was the same) by 0.05 eV (2.3%), and more held layers by 0.06 eV (2.9%), where the percentages are of those energies' mean size.", "method": "Plane-wave PAW DFT in our DFT code. rev-vdW-DF2 made the structures and vibrations, from starts that learned potentials proposed, and r²SCAN+rVV10, optB88-vdW and RPBE are single points on those structures. optB88-vdW is close kin to rev-vdW-DF2, so their agreement shows little, and RPBE has no dispersion, so it binds large fragments too weakly. A star marks what is adsorbed. Each fragment is alone in its cell on a clean face, where a film that grows is crowded and rough. Energies are electronic, with no zero-point energy unless they say so. The slab is Ir96, with its lowest 64 atoms held, in a cell of 1.03 nm² by 27.5 Å, with a dipole correction. Its k-mesh is 2×2 shifted for structures and 3×3 shifted for energies, which are extrapolated from a Gaussian smearing of 0.2 eV. Each energy had a search for lower electronic states. rev-vdW-DF2's also tested for a magnet, and the other methods have spin only where it found one. Wavenumbers are with the slab held still, so by the reduced mass the stretch of a bond to one of its atoms is too low, by up to about half where that atom is much the lighter. Reactants and products are each at their lowest found, and apart, from runs that aren't among those timed here. Atoms count as bonded within 1.22 times the sum of their covalent radii plus 0.1 Å, and hollows of different stacking aren't told apart.", "search": "The learned potential PET-MAD began 18 scans and 40 guesses with the bonds half made, and refined the lowest, which it also tried at 24 other places. Another learned potential climbed from 32 copies of the lowest tops. A second search began from a low pose of AlH3Cl* that DFT had relaxed. DFT tried 3 of the lowest paths, and a lower one may exist. Moves between sites and conformers are taken to be faster than the step. One calculator jumped between all these structures, which is the likely cause of any warning on its trajectory's energy.", "known_errors": ["Against 15 barriers of small molecules on Ru, Rh, Ir and NiAl, derived from measurements (three are those of functionals that match molecular beams, one of them RPBE), the mean absolute error was 0.41 eV (46% of the mean size) in rev-vdW-DF2, 0.50 (55%) in r²SCAN+rVV10, 0.35 (39%) in optB88-vdW and 0.16 (18%) in RPBE. On average rev-vdW-DF2 put the 7 from the gas 0.56 eV (77%) too low, the 5 splittings on the surface 0.29 eV (31%) too low and the 3 recombinations 0.28 eV (22%) too high. In rev-vdW-DF2, 29 differences between them of over 0.2 eV (0.87 on average) were 58% off, and 86% had the right sign. So rev-vdW-DF2 missed our pass mark (0.2 eV and 25%, with differences under 50% off and 85% right in sign). RPBE met it. Trends between faces are barely tested. No measured case had a halogen, a precursor or a large ligand, or was on Mo or a silicide.", "In all 26 whole reactions that were checked against tabulated enthalpies (of metal halides, carbonyls and RuO₄), all four methods put the way from the gaseous precursor to the film too far uphill, by a mean 1.6 to 1.9 eV a molecule (47% to 57% of the mean size). Their spread doesn't show this error, and how it's shared among the steps is unknown.", "A random 162 steps were searched again on PET-MAD alone, about three times as hard and from another seed. In rev-vdW-DF2 its top was over 0.1 eV lower (about 14% of a typical barrier) in 24, and that much higher in 11. Only 10 of the lower ones were converged saddles that lead to the products, and those were at most 0.5 eV lower.", "As a test of the program alone, VASP made r²SCAN+rVV10 single points on the same structures for 1099 steps of smaller fragments without spin. Its barriers differed from our DFT code's by a mean 0.004 eV (0.6% of their mean size), and by at most 0.03."], "outcome": "On the lowest proposed path DFT couldn't converge this step's saddle, so the barrier is only an estimate, which may be too high or too low. The top is no stationary point: DFT relaxed it with its reacting coordinates held where PET-MAD's path was highest, and with springs on any other bond within the adsorbate that was about to part. ", "reaction_energy_eV": {"rev-vdW-DF2": -0.1, "r²SCAN+rVV10": -0.08, "optB88-vdW": -0.09, "RPBE": -0.12, "range": "0.04 eV, of values near zero (0.02 eV without RPBE)", "signs": "agree"}, "in_rev-vdW-DF2": {"apart": {"AlH3Cl*": "Al to 3 Ir; H to 1 Ir (×3)", "IrCl2*": "Ir to 3 Ir; Cl to 1 Ir", "AlH2Cl*": "Al to 3 Ir; H to 1 Ir (×2)", "IrHCl2*": "Ir to 3 Ir; Cl to 1 Ir; H to 1 Ir"}, "at_the_top": {"bonds_to_the_slab_Å": {"Al1–Ir(s)": [2.48, 2.49, 2.5], "H3–Ir(s)": [1.63], "H4–Ir(s)": [1.64], "H5–Ir(s)": [1.62], "Ir6–Ir(s)": [2.45, 2.48, 2.73], "Cl8–Ir(s)": [2.42]}, "own_bonds_Å": {"Al1–Cl2": 2.09, "Al1–H3": 1.9, "Al1–H4": 1.89, "Ir6–Cl7": 2.26, "Ir6–Cl8": 2.39}, "bader_charge_e": 0.61, "bader_charges_e": {"Al1": 2.25, "Cl2": -0.76, "H3": -0.23, "H4": -0.25, "H5": -0.08, "Ir6": 0.37, "Cl7": -0.38, "Cl8": -0.31}, "work_function_eV": {"clean": 5.75, "with_it": 6.05}, "d_band_centre_of_the_bonded_atoms_when_clean_eV": -2.13, "largest_move_of_a_slab_atom_Å": 0.26, "structure_Å": "Al1 0.00 0.00 2.01; Cl2 -0.30 0.36 4.05; H3 0.13 1.87 1.72; H4 -1.59 -0.98 1.71; H5 2.12 -0.62 1.76; Ir6 1.53 -2.91 2.01; Cl7 1.85 -2.42 4.19; Cl8 1.49 -5.25 2.47; Ir(s) -1.34 -0.84 0.10; Ir(s) 1.55 -0.82 0.25; Ir(s) 0.12 1.62 0.10; Ir(s) 0.04 -3.22 0.05; Ir(s) 2.94 -3.20 0.02; Ir(s) 1.48 -5.57 0.07"}}, "notes": ["Another path has a saddle in rev-vdW-DF2, at +0.94 eV from this top."], "doubts": ["Some of these results are doubtful; see the notes after them."], "notes_on_the_results": {"doubts": ["AlH3Cl* is 1.03 eV higher in rev-vdW-DF2 in the lowest pose found with no bond past the usual limit.", "IrCl2* is 0.15 eV higher in rev-vdW-DF2 in the lowest pose found with no bond past the usual limit.", "AlH2Cl* is 1.02 eV higher in rev-vdW-DF2 in the lowest pose found with no bond past the usual limit."]}, "run_times": ["a search for a fragment's poses with the learned potential PET-MAD (101 atoms): 264 s on 16 vCPUs (Intel Xeon).", "a search for a step's saddles with the learned potential PET-MAD, 2 runs (104 atoms): 1,272 to 2,585 s each on 16 vCPUs (Intel Xeon).", "rev-vdW-DF2 search for a saddle and its ends in our DFT code, with the learned potential PET-MAD choosing the steps, 2 runs (104 atoms): 944 to 1,413 s each on 16 vCPUs (AMD EPYC, Intel Xeon).", "rev-vdW-DF2 relaxation of a slab in our DFT code (96 atoms): 58 s on 16 vCPUs (AMD EPYC).", "rev-vdW-DF2 single point on a slab in our DFT code, with a search for lower electronic states, 3 runs (96 to 104 atoms): 30 to 457 s each on 16 vCPUs (AMD EPYC).", "r²SCAN+rVV10 single point on a slab in our DFT code, with a search for lower electronic states, 2 runs (96 to 104 atoms): 206 to 334 s each on 16 vCPUs (AMD EPYC, Intel Xeon).", "optB88-vdW single point on a slab in our DFT code, with a search for lower electronic states, 2 runs (96 to 104 atoms): 52 to 214 s each on 16 vCPUs (AMD EPYC, Intel Xeon).", "RPBE single point on a slab in our DFT code, with a search for lower electronic states, 2 runs (96 to 104 atoms): 39 to 55 s each on 16 vCPUs (AMD EPYC).", "searches for saddles and their ends with a learned potential, and not DFT (104 atoms): 21 s on one shared H100.", "rev-vdW-DF2 force constants of an adsorbate by finite differences in our DFT code, 2 runs (104 atoms): 711 to 842 s each on 16 vCPUs (AMD EPYC)."]}